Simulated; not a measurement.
{"material": "amorphous Si₂N₂O", "defect": "Au in place of Si", "method": "These results are calculated by density functional theory, in the hybrid HSE06 unless a key names another functional. The film is modelled by 6 periodic cells, with no surface, which were chosen from 32 for a low energy, a wide gap and few dangling bonds. First the learned potential PET-MAD-S 1.6 quenched 1 from the melt at about 60 K/ps, with springs to keep hot anions from pairing; learned NEP potentials quenched 5 from the melt at about 4 K/ps and a chosen density, with springs against gas molecules, and the learned PET-MAD-S 1.6 annealed those. r²SCAN then aged each by keeping whichever of over 100 local disturbances lowered it, and r²SCAN+rVV10 relaxed it to zero stress. Plain r²SCAN then relaxed its atoms once more. Each site is a random Si atom of a cell. The film only relaxes about the defect, and isn't melted or annealed with it, so an impurity that was there during growth may be bonded otherwise. Our plane-wave PAW DFT code relaxed each charge at fixed volume and spin, first in r²SCAN (500 eV) from distorted starts and from the neighbouring charges' structures, and then in HSE06 (450 eV) from the best of those, at the k-point (¼, ¼, ¼), with Γ too for the band edges. Spin–orbit coupling and zero-point motion are left out. Charged cells have Kumagai and Oba's correction, and vertical levels that of Gake et al., both in our own code, with the film's dielectric constants from perturbation theory in r²SCAN, at Γ in one to three of its cells.", "known_error": "In our tests, mostly on vacancies, H and main-group guests in oxides and nitrides, a site's thermodynamic level in HSE06 moved by 0.05 eV in VASP at the same structures (root mean square), by 0.2 in a cell four times as large, and by 0.2 with 60% more starts, which moved a mean of six sites by 0.1. Most hardly moved, and a few by 1 eV or more. Those starts moved HSE06's vertical levels by 0.4 eV, and formation energies in both HSE06 and r²SCAN by 0.2, apart from two sites in Si₃N₄. Where we compared them, HSE06's gaps of such cells lay from about 1.5 eV under measured ones (SiO₂ and AlN) to about 1 over (Nb₂O₅), so whether a level near an edge is in a real film's gap isn't settled.", "check_against_measurements": "We found no measured level of an identified defect in an amorphous nitride. In HSE06, eleven vertical levels in amorphous oxides were 0.9 eV from measured absorption, photoemission and detrapping energies (root mean square), which misses our bar of 0.6, though an absorption also has the attraction that these leave out. The error in a change was 1.2 eV, against 2.1 for predicting none. HSE06's thermodynamic levels in two silicate glasses failed against redox potentials in melts: under 80% of pairs were in order, and changes were worse than predicting none. A melt compensates each charge and these cells don't, and the errors follow the defect's charge, by about 1 eV for each unit.", "definitions": "A level is the Fermi level at which two relaxed charges are equal in energy, whatever barrier lies between them. A vertical level keeps the atoms of its first charge, and has no attraction between electron and hole. Each method's edges are its own highest filled and lowest empty levels of the same cell with nothing added. They can be tail states, and they and the film's own traps can lie on the miscoordinated atoms that a fast quench leaves. U is the level at which a charge gains an electron less that at which it loses one. It is given only at sites where every carrier is on or beside the defect, and the spin on the Au changes in both steps with no bond between anions made or broken, so its mean needn't be the difference of the mean levels. A carrier counts as spread if under about half of it lies in a sphere of 15 atoms' volume. So small a cell can't hold a shallow, hydrogen-like state. A state with no unpaired electron is spin-restricted. Each method has its own state of each charge, which is the lowest that it found, except that one with a spread carrier has to be 0.7 eV lower to count, and one with a carrier trapped elsewhere 0.5 eV. Charges that weren't tried can be lower, as the film itself can trap further carriers. A bond is any contact within 0.45 Å of the covalent radii's sum that no third atom bridges at over 80°. Formation energies have the Fermi level at the method's own valence edge, and exchange atoms with fcc Au and Si. They leave out what the glass itself gained, where undoing the defect shows a gain. If the Au held all the change, its formal valence would be the charge plus 4. An atom's spin or share is that in its Voronoi cell.", "charges_tried": ["0", "−1", "−2"], "charges_left_out_as_too_large_for_the_cell": ["−3"], "site": "6 of 6", "place_angstrom": [5.43, 1.14, 7.81], "bonds_of_the_Si_that_was_there_in_r2scan": "O at 1.61, O at 1.64, N at 1.70, N at 1.73 Å", "the_host_cells_atoms_by_number_of_bonds_in_r2scan": {"N": {"3": 44}, "O": {"2": 20, "3": 2}, "Si": {"4": 42, "5": 2}}, "structure_before_relaxing_made_from_the_r2scan_host": {"lattice_angstrom": [[10.602, 0.083, -0.054], [0.084, 11.062, -0.032], [-0.054, -0.032, 10.816]], "positions_angstrom": {"N1": [1.18, 4.73, 6.43], "N2": [1.58, 5.72, 3.87], "N3": [7.95, 3.45, 2.6], "N4": [6.39, 2.63, 0.89], "N5": [0.71, 10.54, 4.69], "N6": [7.68, 6.04, 6.36], "N7": [5.09, 1.87, 3.32], "N8": [0.5, 0.35, 10.41], "N9": [1.75, 10.67, 7.6], "N10": [3.73, 3.99, 5.15], "N11": [10.57, 3.55, 3.62], "N12": [10.17, 7.51, 6.52], "N13": [0.47, 1.92, 6.33], "N14": [1.13, 6.64, 10.46], "N15": [5.77, 1.3, 9.47], "N16": [9.42, 2.08, 1.14], "N17": [5.32, 9.5, 9.59], "N18": [10.58, 5.58, 1.64], "N19": [3.13, 9.51, 5.32], "N20": [6.38, 7.42, 2.72], "N21": [7.07, 0.59, 7.64], "N22": [2.62, 10.17, 10.61], "N23": [6.09, 7.38, 8.45], "N24": [8.04, 8.15, 4.47], "N25": [5.72, 9.97, 3.44], "N26": [0.22, 8.9, 9.09], "N27": [7.38, 8.5, 0.16], "N28": [8.34, 10.9, 10.56], "N29": [8.08, 9.09, 7.98], "N30": [3.73, 8.57, 7.42], "N31": [8.54, 4.3, 10.58], "N32": [3.04, 10.73, 2.77], "N33": [9.77, 10.49, 6.89], "N34": [2.86, 6.34, 1.61], "N35": [1.71, 4.02, 0.22], "N36": [4.87, 0.29, 1.04], "N37": [4.46, 8.61, 1.33], "N38": [9.27, 6.07, 4.09], "N39": [8.59, 10.11, 2.65], "N40": [3.58, 7.42, 9.87], "N41": [3.68, 2.65, 10.72], "N42": [8.71, 1.93, 9.42], "N43": [9.44, 1.37, 3.97], "N44": [8.12, 6.32, 1.61], "O45": [0.46, 10.69, 2.09], "O46": [4.87, 2.58, 7.28], "O47": [5.35, 7.4, 5.78], "O48": [2.03, 2.79, 8.4], "O49": [5.41, 4.29, 3.02], "O50": [7.57, 10.56, 5.29], "O51": [3.0, 5.02, 9.05], "O52": [4.33, 0.14, 7.2], "O53": [5.16, 5.25, 7.16], "O54": [7.67, 3.92, 7.96], "O55": [6.46, 3.69, 5.6], "O56": [5.51, 6.3, 0.45], "O57": [1.63, 7.01, 8.02], "O58": [2.65, 6.65, 5.86], "O59": [9.03, 3.58, 5.77], "O60": [1.61, 8.43, 3.27], "O61": [1.81, 1.58, 1.53], "O62": [2.93, 3.52, 2.62], "O63": [3.9, 7.56, 3.81], "O64": [10.26, 3.92, 8.35], "O65": [10.0, 8.79, 0.72], "O66": [9.3, 6.73, 10.06], "Si67": [0.99, 6.46, 6.71], "Si68": [0.83, 3.27, 7.41], "Si69": [1.46, 5.56, 0.87], "Si70": [4.6, 0.22, 2.77], "Si71": [0.49, 0.11, 6.39], "Si72": [4.19, 3.35, 3.59], "Si73": [10.58, 5.25, 3.33], "Si74": [7.97, 6.9, 3.22], "Si75": [5.02, 3.87, 6.34], "Si76": [5.09, 8.48, 2.91], "Si77": [1.33, 10.3, 9.33], "Si78": [4.08, 7.1, 0.64], "Si79": [2.56, 2.9, 1.18], "Si80": [10.09, 2.6, 5.0], "Si81": [8.82, 3.58, 9.04], "Si82": [7.42, 0.81, 9.34], "Si83": [8.55, 9.61, 0.88], "Si84": [2.66, 3.58, 9.68], "Si85": [7.76, 4.31, 6.38], "Si86": [2.15, 9.88, 3.95], "Si87": [10.47, 7.86, 10.28], "Si88": [4.6, 8.18, 8.77], "Si89": [8.03, 3.11, 0.84], "Si90": [3.24, 10.12, 6.94], "Si91": [9.8, 8.94, 7.67], "Si92": [4.38, 9.95, 0.17], "Si93": [2.38, 5.04, 5.22], "Si94": [8.05, 10.49, 6.83], "Si95": [1.72, 11.09, 1.07], "Si96": [9.41, 2.57, 2.75], "Si97": [3.81, 7.97, 5.78], "Si98": [6.9, 8.67, 9.28], "Si99": [6.31, 2.99, 2.57], "Si100": [2.34, 6.48, 9.31], "Si101": [8.84, 7.02, 5.48], "Si102": [10.1, 10.91, 3.35], "Si103": [6.14, 6.57, 6.96], "Si104": [2.43, 7.05, 3.11], "Si105": [5.16, 1.74, 0.12], "Si106": [7.42, 9.69, 3.92], "Si107": [9.22, 5.72, 0.52], "Si108": [6.75, 7.16, 1.07], "Si109": [9.57, 1.02, 10.62], "Au110": [5.43, 1.14, 7.81]}}, "gap_in_hse06_ev": 4.62, "gap_in_r2scan_ev": 3.67, "levels": [{"charges": "0/−1", "above_valence_edge_in_hse06_ev": 1.19, "below_conduction_edge_in_hse06_ev": 3.43, "above_valence_edge_in_r2scan_ev": 0.64, "notes_on_hse06": ["Here a carrier lies mainly on the film's atoms beyond the defect's first neighbours at charge 0, in a trap that the film has anyway or that the defect made."]}, {"charges": "−1/−2", "above_valence_edge_in_hse06_ev": 2.87, "below_conduction_edge_in_hse06_ev": 1.75, "above_valence_edge_in_r2scan_ev": 2.14}], "vertical_levels": [{"from_charge": "−1", "to_charge": "−2", "above_valence_edge_in_hse06_ev": 4.74, "below_conduction_edge_in_hse06_ev": -0.12, "notes_on_hse06": ["Here it lies within the conduction band."]}, {"from_charge": "−2", "to_charge": "−1", "above_valence_edge_in_hse06_ev": 1.67, "below_conduction_edge_in_hse06_ev": 2.95}], "states_in_hse06": [{"charge": "0", "unpaired_electrons": 1, "carriers": "some trapped elsewhere in the film", "lowest_of_the_charges_tried_at_fermi_levels": "below 1.19 eV", "formation_energy_in_r2scan_ev": 8.6, "bonds_of_the_added_Au": "N at 1.96, O at 2.00, N at 2.01, O at 2.04 Å", "atoms_with_most_spin": [{"atom": "N32", "spin": 0.78, "from_the_added_atom_angstrom": 5.2, "bonds": "Si at 1.72, Si at 1.73 Å"}, {"atom": "N19", "spin": 0.1, "from_the_added_atom_angstrom": 4.5, "bonds": "Si at 1.68, Si at 1.70, Si at 1.73 Å"}], "other_minima": [{"uncorrected_energy_over_this_in_hse06_ev": 0.41, "unpaired_electrons": 1}, {"uncorrected_energy_over_this_in_hse06_ev": 0.58, "unpaired_electrons": 1, "carriers": "on or beside the defect"}], "unpaired_electrons_tried_in_either_method": [1, 3], "starts": {"HSE06": 4, "r²SCAN": 15}, "largest_force_ev_per_angstrom": 0.019, "relaxed_positions_of_atoms_that_moved_over_0.15_angstrom": {"N7": [5.25, 1.89, 3.43], "N8": [0.47, 0.38, 10.26], "N15": [6.05, 1.66, 9.54], "N19": [2.95, 9.33, 5.3], "N21": [6.88, -0.01, 7.98], "N29": [8.18, 8.87, 7.98], "N32": [3.28, 10.82, 3.25], "N42": [8.78, 1.89, 9.29], "O46": [4.19, 2.9, 7.68], "O48": [1.78, 2.75, 8.52], "O49": [5.5, 4.3, 3.17], "O52": [4.17, 0.32, 6.37], "O53": [5.04, 5.37, 7.2], "O55": [6.22, 3.54, 5.89], "O59": [8.81, 3.49, 5.7], "O60": [1.63, 8.45, 3.13], "O61": [2.04, 1.42, 1.55], "O62": [3.07, 3.41, 2.63], "O64": [10.14, 4.01, 8.25], "Si70": [4.79, 0.28, 2.88], "Si75": [4.77, 3.9, 6.58], "Si85": [7.59, 4.24, 6.43], "Si90": [3.24, 10.22, 6.75], "Si94": [8.03, 10.29, 6.91], "Si95": [1.55, 11.16, 0.8], "Au110": [5.26, 1.17, 7.81]}}, {"charge": "−1", "unpaired_electrons": 0, "carriers": "on or beside the defect", "lowest_of_the_charges_tried_at_fermi_levels": "above 1.19 eV and below 2.87 eV", "formation_energy_in_r2scan_ev": 9.24, "correction_included_in_hse06_ev": 0.08, "bonds_of_the_added_Au": "N at 1.96, N at 2.00, O at 2.01, O at 2.05 Å", "unpaired_electrons_tried_in_either_method": [0, 2], "starts": {"HSE06": 1, "r²SCAN": 17}, "largest_force_ev_per_angstrom": 0.011, "relaxed_positions_of_atoms_that_moved_over_0.15_angstrom": {"N15": [6.12, 1.71, 9.54], "N19": [2.99, 9.4, 5.25], "N21": [6.94, 0.09, 7.97], "N29": [8.18, 8.89, 7.99], "N30": [3.76, 8.72, 7.38], "N42": [8.89, 1.87, 9.33], "O46": [4.2, 2.94, 7.74], "O48": [1.79, 2.75, 8.5], "O49": [5.49, 4.26, 3.24], "O52": [4.16, 0.36, 6.42], "O53": [5.02, 5.38, 7.17], "O55": [6.21, 3.51, 5.94], "O59": [8.8, 3.49, 5.73], "O64": [10.15, 4.04, 8.28], "Si75": [4.75, 3.9, 6.58], "Si85": [7.58, 4.23, 6.47], "Si90": [3.23, 10.24, 6.75], "Si94": [8.03, 10.31, 6.91], "Au110": [5.3, 1.21, 7.84]}}, {"charge": "−2", "unpaired_electrons": 1, "carriers": "on or beside the defect", "lowest_of_the_charges_tried_at_fermi_levels": "above 2.87 eV", "formation_energy_in_r2scan_ev": 11.38, "correction_included_in_hse06_ev": 0.63, "bonds_of_the_added_Au": "O at 2.00, N at 2.02, N at 2.23 Å", "atoms_with_most_spin": [{"atom": "Au110", "spin": 0.44}, {"atom": "N21", "spin": 0.28, "from_the_added_atom_angstrom": 2.2, "bonds": "Si at 1.64, Si at 1.68, Au at 2.23 Å"}, {"atom": "N15", "spin": 0.11, "from_the_added_atom_angstrom": 2.0, "bonds": "Si at 1.65, Si at 1.66, Au at 2.02 Å"}], "unpaired_electrons_tried_in_either_method": [1], "starts": {"HSE06": 1, "r²SCAN": 15}, "largest_force_ev_per_angstrom": 0.024, "relaxed_positions_of_atoms_that_moved_over_0.15_angstrom": {"N1": [1.05, 4.59, 6.39], "N6": [7.44, 5.86, 6.23], "N10": [3.56, 3.9, 5.26], "N12": [9.81, 7.18, 6.82], "N13": [0.25, 1.84, 6.4], "N15": [6.14, 1.4, 9.56], "N19": [2.95, 9.3, 5.25], "N21": [7.5, 0.75, 7.61], "N28": [8.54, 11.01, 10.56], "N33": [9.81, 10.21, 6.76], "N35": [1.87, 4.01, 0.13], "N41": [3.82, 2.59, 10.62], "N42": [9.05, 2.07, 9.37], "O46": [4.03, 3.14, 7.97], "O47": [5.37, 7.55, 5.77], "O48": [1.7, 2.72, 8.56], "O49": [5.47, 4.24, 3.32], "O52": [3.99, 0.35, 6.37], "O53": [5.0, 5.39, 7.18], "O54": [7.65, 4.01, 8.11], "O55": [6.09, 3.38, 6.12], "O57": [1.4, 6.69, 7.96], "O58": [2.96, 6.5, 5.91], "O59": [8.72, 3.44, 5.77], "O60": [1.59, 8.39, 3.12], "O61": [1.97, 1.6, 1.48], "O62": [3.09, 3.53, 2.55], "O64": [10.2, 4.4, 8.19], "Si67": [0.24, 5.8, 7.33], "Si75": [4.63, 3.89, 6.69], "Si79": [2.71, 2.93, 1.06], "Si80": [9.91, 2.57, 5.06], "Si81": [8.85, 3.72, 9.11], "Si82": [7.7, 0.94, 9.27], "Si84": [2.99, 3.46, 9.35], "Si85": [7.47, 4.15, 6.5], "Si90": [3.17, 10.17, 6.74], "Si91": [9.75, 8.79, 7.72], "Si101": [8.68, 6.87, 5.52], "Si105": [5.3, 1.72, 0.1], "Si109": [9.74, 1.13, 10.66], "Au110": [5.29, 0.82, 7.82]}}]}